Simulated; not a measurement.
{"formula": "TeSe5", "space_group": "C2", "property": "point defect", "of": {"defect": "interstitial H"}, "method": {"name": "HSE06 supercell at one k-point, with the atoms held where r²SCAN+rVV10 left them after a search in PBEsol, and corrected for its size", "program": "VASP 6.6.1, with our DFT code for the band gap and the permittivities, and pydefect 0.10.1 for the correction", "known_error": "This sort of defect wasn't checked systematically, but donors' levels deeper than 0.1 eV were 0.3 eV from measured ones on average, and anion vacancies' 0.5 eV."}, "notes": ["Charges from +1 to −1 were calculated, in a supercell of 48 atoms whose images lie 11.4 Å apart. There, at one mean-value k-point, away from Γ, VASP relaxed 13 defect structures with PBEsol, and then, with r²SCAN+rVV10, the best at each charge that the defect held. A relaxation stops, often at its first step in the second functional, once it is predicted to gain under 4 meV more in the first or 8 meV in the second, and that gain is counted. One that runs out of steps may have up to 50 meV left. The size correction (after Kumagai and Oba) uses a static permittivity of 12.1 to 19.0 by axis.", "Only its likeliest places were calculated, so a lower one may have been missed. Only the nearest neighbours are listed, so longer bonds may be left out.", "The remaining notes are on the crystal's structure and ground state.", "Without spin–orbit coupling, a narrow gap in r²SCAN+rVV10 of a compound of Sb, Te, Hg or Tl can be too wide as well as too narrow."], "structure": {"cell": {"a": 7.542, "b": 4.278, "c": 10.382, "beta": 90.66}, "sites": [["Te", "2a", 0, 0, 0], ["Se", "2b", 0, 0.9516, 0.5], ["Se", "4c", 0.1146, 0.6126, 0.3391], ["Se", "4c", 0.1149, 0.6164, 0.824]], "relaxed_in": "r²SCAN+rVV10", "starting_structure": "a calculated one, made by putting other elements into a structure from the Materials Project or the Crystallography Open Database and relaxing it with the learned potential PET-OMat"}, "values": {"host_band_gap_eV": 1.38, "stable_charges": [1, -1], "transition_levels": [{"charges": "+1/-1", "above_valence_band_eV": 0.78, "below_conduction_band_eV": 0.6}]}, "ground_state": {"method": "r²SCAN+rVV10", "program": "our DFT code", "energy_above_hull_meV_per_atom": 1, "magnetic_order": "none"}, "notes_on_the_results": {"notes": ["VASP then ran HSE06 on three of the defect's structures and on the perfect cell, with the atoms held. Those are the states that were stable in r²SCAN or might become so, and the hybrid hasn't tested any other charge. The valence-band top is the perfect cell's highest level, moved by r²SCAN's step from its k-point to the true top, and the gap of 1.4 eV is HSE06's by our DFT code. These values leave out spin–orbit coupling, which narrows the ground state's gap by 0.03 eV.", "As the Fermi level rises through the gap, the defect's charge goes from +1 to −1. (+1/−1) lies 0.78 eV above the valence-band top and 0.60 eV below the conduction-band bottom. It takes more than one electron at once (negative U), and there the charge 0 lies 0.20 eV higher.", "Counting from the valence-band top, the study from r²SCAN+rVV10's energies, in the same gap, has (+1/−1) at 0.70 eV.", "At a charge of +1, it has 1 Se at 1.50 Å. At a charge of −1, it has 1 Se at 1.49 Å, and one Se atom has moved 1.4 Å away from it.", "The remaining notes are on the crystal's structure and ground state.", "The crystal's relaxation began in space group P1 with 6 atoms in the primitive cell, and ended within 0.03 Å of the higher symmetry of space group C2."]}, "run_times": {"this_property": ["Our DFT code, r²SCAN single point, 2 runs (6 atoms): 14 s (60 k-points) and 28 s (252 k-points) on 4 vCPUs (Intel Xeon).", "Our DFT code, r²SCAN single point with band energies, 5 runs (6 atoms): from 8 s (60 k-points, bands at 15 k-points) to 53 s (60 k-points, bands at 166 k-points) on 4 vCPUs, summing to 2.1 min.", "Our DFT code, HSE06 single point with band energies (6 atoms, 96 k-points, bands at 7 k-points): 2.3 min on 16 vCPUs (Intel Xeon).", "Our DFT code, r²SCAN DFPT Γ-point phonons, permittivity and Born charges with their ground state (6 atoms, 168 k-points, 1,014-point k-mesh for the density and further k-points of its own for the field's response): 5.0 min on 16 vCPUs (Intel Xeon).", "pydefect, finite-size charge corrections, 15 runs: 2 to 4 s each on 4 vCPUs, summing to 38 s.", "Its runs, timed or not, include those on the perfect crystal, and the semilocal search for the defect's structures."]}}